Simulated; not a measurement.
{"formula": "Hf3InP", "space_group": "Cmcm", "property": "optical response and colour of a metal", "method": {"name": "r²SCAN", "program": "dft", "known_error": "In our tests on 21 metals, its reflectance near 633 nm missed the measured one by 4 percentage points in the median, but by 19 to 28 in copper, TiN and AuAl₂, and in an earlier test by 38 in VN."}, "notes": ["The spectrum is that of independent particles, without local fields or spin–orbit coupling. The free electrons' damping isn't calculated, but taken as 0.1 eV. The transitions between bands are smeared by 0.1 eV, and their lifetimes, which would smooth peaks and dips, are left out.", "A reflectance is a flat surface's at normal incidence, and the colour is that of its mirror reflection in daylight. They and ε are means over polarisations. The film is free-standing and has that mean ε, and the sunlight is AM1.5G. The sphere is far smaller than the wavelength, and a value for a range is a mean over photon energy.", "The lowest plasmon is taken as the first energy at which ε₁ rises through zero with an ε₂ under 2, or under 5 if that zero is sharp. The strongest peak of energy loss can lie far higher. Over 8 eV ε₁ often grazes zero, so the plasmon can be many eV wide, and another zero could have counted. Its energy hasn't been tested against measurement."], "values": {"unscreened_plasma_energy_of_free_electrons_eV": 3.47, "least_unscreened_plasma_energy_over_polarisations_eV": 2.65, "polarisation_of_plasmon_and_onset": "along a", "lowest_plasmon_eV": 17.4, "interband_onset_eV": null, "reflectance_percent": {"450 nm": 45, "550 nm": 47, "633 nm": 49, "650 nm": 49}, "permittivity_at_633_nm": {"ε1": 3.3, "ε2": 18}, "interband_ε2": {"0.5 eV": 45, "0.75 eV": 28, "1 eV": 19, "1.25 eV": 19, "1.5 eV": 21, "2 eV": 18, "3 eV": 12, "5 eV": 10}, "colour_CIELAB": {"L*": 74, "a*": 2, "b*": 3, "C*": 3}, "sunlight_absorbed_by_an_opaque_piece_percent": 49, "daylight_through_a_10_nm_film_percent": 28, "width_of_hyperbolic_range_eV": 0.0, "absorption_of_a_small_sphere_in_water_um2_per_um3": {"400 to 700 nm": 16, "700 to 1350 nm": 6.0}, "mean_interband_ε2_from_800_to_2500_nm": 24}, "structure": {"cell": {"a": 3.605, "b": 11.806, "c": 9.734}, "sites": [["Hf", "4c", 0, 0.0402, 0.25], ["Hf", "8f", 0, 0.359, 0.0511], ["In", "4c", 0, 0.7419, 0.25], ["P", "4a", 0, 0, 0]], "relaxed_in": "r²SCAN", "starting_structure": "a calculated one from the Open Quantum Materials Database"}, "ground_state": {"method": "r²SCAN", "program": "dft", "energy_above_hull_meV_per_atom": 90, "magnetic_order": "none"}, "notes_on_the_results": {"notes": ["The free electrons' plasma energy is 3.47 eV (4.6 along a, 2.7 along b and 2.7 along c). The plasmon is given for light polarised along a, where the crystal conducts best. That polarisation's ε₁ first rises through zero at 1.48 eV, but with an ε₂ of 17 that is too damped to count as a plasmon. The lowest zero that is sharp, or has little loss, is the plasmon at 17.40 eV.", "For light polarised along a, the ε₂ of the transitions between bands is already over 1 at 0.3 eV, the lowest energy that is looked at, so no onset is given. A clear window, in which it stays under 1 just above the plasmon, is looked for only where the plasmon lies under 5 eV.", "At 633 nm, depending on the polarisation, it reflects 47% along a, 52% along b and 50% along c, a contrast of 5 points.", "The absorption of a small sphere of it in water has no strong, clear peak between 0.5 and 5 eV, but rises to 44 μm² per μm³ by 5 eV. The sphere's plasmon needs ε₁ near −3.5 and a small ε₂.", "From 4.82 eV to 5.83 eV, ε₁ is negative for one polarisation and positive for another, and that is the widest of several such stretches. But to count as hyperbolic it has to be larger in size than ε₂ in both, and no such range is 0.05 eV wide. Within that stretch it comes nearest at 5.56 eV, where ε is −1.6 + 9.0i along a, −1.2 + 9.7i along b and 2.3 + 12i along c."]}, "run_times": {"this_property": ["r²SCAN single point with independent-particle optics (10 atoms, 288 k-points, 144-point k-mesh for the optics, 188 bands, k·p interpolation between the k-points): 3.8 min on 4 vCPUs (Intel Xeon)."]}}